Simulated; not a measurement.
{"formula": "Sr2LaNbO6", "space_group": "P2_1/c", "property": "Seebeck coefficient against doping and temperature", "of": {"carriers": "electrons"}, "method": {"name": "Boltzmann equation at a constant relaxation time, on HSE06's bands with spin–orbit coupling, as our own script fitted them to its levels and r²SCAN's", "program": "The DFT code and BoltzTraP2 26.3.1", "known_error": "In our only tests with gaps over 1 eV in r²SCAN, on three oxides and TiCoSb, whose gaps reach 2.2 eV, it fell short of all 14 measured coefficients, typically by a third. Our checks add no k-points between the lines that a note describes, so a value can occasionally be off by several times what they show, above all where many bands cross near an edge, as in a supercell."}, "notes": ["Each mass is that of one parabolic band with as many electrons and the same conductivity or Seebeck coefficient.", "The values without an axis are for grains of all orientations side by side. In so low a symmetry the axes are the conductivity's principal ones, which are found anew at each doping and temperature.", "While one sign of carrier conducts, the coefficient depends on how the relaxation time changes with energy, and not on its length. The second set of values has scattering in proportion to the density of states, which in doped crystals missed measurements by more, nearly always falling short, and sometimes had the wrong sign.", "Doping only moves the Fermi level in the static crystal's bands, which is crude at 10²¹ per cm³. Phonon drag and polarons are left out, and whether the crystal can be so doped or so heated isn't calculated.", "The remaining notes are on the crystal's structure and ground state.", "In a wide-gap oxide of Ti, V, Nb, Ta, Mo or W, the gap in r²SCAN is typically 0 to 15% below the measured edge of absorption, by our tests."], "caution": "The crystal's structure or ground state is in some doubt; see the notes after the results.", "values": {"net_doping_per_cm3": [1e+18, 1e+19, 1e+20, 1e+21], "seebeck_coefficient_microvolt_per_K": {"300 K": [-486, -292, -134, -88], "600 K": [-642, -446, -268, -138], "900 K": [-732, -534, -342, -173]}, "seebeck_coefficient_with_scattering_by_density_of_states_microvolt_per_K": {"300 K": [-425, -231, -64, -23], "600 K": [-524, -327, -142, -45], "900 K": [-602, -405, -214, -78]}, "seebeck_coefficient_by_axis_microvolt_per_K": {"best conducting": {"300 K": [-484, -290, -130, -85], "600 K": [-634, -438, -259, -136], "900 K": [-726, -529, -337, -173]}, "second": {"300 K": [-486, -292, -132, -92], "600 K": [-638, -441, -263, -141], "900 K": [-729, -531, -340, -174]}, "third": {"300 K": [-488, -294, -144, -88], "600 K": [-661, -465, -286, -138], "900 K": [-742, -545, -351, -172]}}, "conductivity_over_relaxation_time_1e18_per_ohm_m_s": {"300 K": [0.03, 0.3, 2.7, 22], "600 K": [0.025, 0.25, 2.4, 20], "900 K": [0.021, 0.21, 2.1, 19]}, "conductivity_over_relaxation_time_by_axis_1e18_per_ohm_m_s": {"best conducting": {"300 K": [0.038, 0.37, 3.4, 24], "600 K": [0.03, 0.3, 2.9, 23], "900 K": [0.025, 0.25, 2.4, 21]}, "second": {"300 K": [0.03, 0.29, 2.7, 21], "600 K": [0.024, 0.24, 2.3, 20], "900 K": [0.021, 0.2, 2.0, 18]}, "third": {"300 K": [0.022, 0.22, 2.0, 20], "600 K": [0.02, 0.2, 2.0, 18], "900 K": [0.019, 0.19, 1.8, 17]}}, "fermi_level_above_the_conduction_band_bottom_eV": {"300 K": [-0.08, -0.02, 0.07, 0.21], "600 K": [-0.23, -0.11, 0.02, 0.19], "900 K": [-0.42, -0.24, -0.06, 0.16]}, "conductivity_mass_in_electron_masses": {"300 K": [0.94, 0.95, 1.0, 1.3], "600 K": [1.1, 1.1, 1.2, 1.4], "900 K": [1.3, 1.3, 1.3, 1.5]}, "seebeck_mass_in_electron_masses": {"300 K": [0.94, 0.95, 1.1, 3.1], "600 K": [1.6, 1.6, 1.8, 2.7], "900 K": [2.1, 2.1, 2.2, 2.5]}, "highest_power_factor_over_relaxation_time_1e10_W_per_m_K2_s": {"300 K": 17, "600 K": 39, "900 K": 56}, "doping_at_that_power_factor_per_cm3": {"300 K": 1e+21, "600 K": 1e+21, "900 K": 1e+21}, "seebeck_coefficient_at_that_power_factor_microvolt_per_K": {"300 K": -88, "600 K": -138, "900 K": -173}, "with_a_coefficient_of_at_least_100_microvolt_per_K": {"highest_power_factor_over_relaxation_time_1e10_W_per_m_K2_s": {"300 K": 16}, "doping_at_that_power_factor_per_cm3": {"300 K": 7e+20}, "seebeck_coefficient_at_that_power_factor_microvolt_per_K": {"300 K": -100}}, "gap_of_these_bands_eV": 4.73}, "structure": {"cell": {"a": 5.887, "b": 6.072, "c": 10.249, "beta": 124.71}, "sites": [["Sr", "4e", 0.2609, 0.0475, 0.7475], ["La", "2a", 0, 0, 0], ["Nb", "2d", 0.5, 0, 0.5], ["O", "4e", 0.1738, 0.042, 0.2749], ["O", "4e", 0.2743, 0.6825, 0.0484], ["O", "4e", 0.3832, 0.2281, 0.0606]], "relaxed_in": "r²SCAN", "starting_structure": "a calculated one from the Alexandria database"}, "ground_state": {"method": "r²SCAN", "program": "dft", "energy_above_hull_meV_per_atom": 16, "magnetic_order": "none"}, "notes_on_the_results": {"notes": ["The bands are r²SCAN's, corrected by a fit to HSE06's own levels at 38 k-points. Near the edges the fit misses a point that is left out of it by about 2 meV, on average.", "The bands have a gap of 4.73 eV. HSE06 places f bands only roughly, so these results would be unreliable if the narrow f bands of La lay near a band edge, which this calculation doesn't tell.", "Within 0.3 eV of their bottom, the conduction bands have minima at Γ (one valley), at the zone-boundary point k = (0.5, 0.5, −0.5) (one valley, shared by 2 bands, 0.15 eV higher), at Γ (one valley, 0.18 eV higher) and at the zone-boundary point k = (0, 0, 0.5) (one valley, 0.21 eV higher). Here k is in the reciprocal axes of the conventional cell. Valleys with a barrier of under 15 meV between them count as one. Where two bands cross, the interpolation can make the crossing look like a valley.", "The sums count the calculated bands' states within 1.2 eV of the band edges, with BoltzTraP2's limit on the Fermi function's argument (fd._FD_XMAX) set to 60. For the second set, our script finds the mean squared velocity at each energy in bins of 0.005 meV, on up to eight randomly shifted k-meshes.", "BoltzTraP2 interpolated the bands from 1,104 k-points that symmetry leaves distinct, and misses further points near the edges by about 1 meV. The crystal's lattice planes lie up to 8.4 Å apart, so each k-point near a band edge was put on a line of 16 across the zone, at right angles to those planes. As a check, the sums were repeated with lines of half as many, and with a Fourier series that is smoother from one line to the next, each time with other random shifts. That changes the given tables of Seebeck coefficients and conductivities by 1% or less, with a coefficient's size taken as at least 86 μV/K and at most 500.", "The highest power factor is sought among the dopings of 10¹⁷ to 10²¹ per cm³ that give the coefficient the carriers' own sign, and leave the Fermi level within 0.5 eV of the gap. At 300, 600 and 900 K it is still rising at one of those limits. At 300 K its coefficient is under 100 μV/K in size, so the carriers' own conduction of heat would leave a poor thermoelectric.", "The remaining notes are on the crystal's structure and ground state.", "Learned potentials relaxed some other structures of this formula and put them higher, and DFT didn't calculate them, so one may still be lower."]}, "run_times": {"this_property": ["r²SCAN+SOC single point with band energies, 5 runs (20 atoms, 36 k-points): from 11 s (bands at 8 k-points) to 96 s (bands at 45 k-points) on 16 vCPUs, summing to 4.0 min.", "Gaussian-process model of a hybrid's correction to the bands, 3 runs: 2 s each on 4 vCPUs (Intel Xeon), summing to 6 s.", "HSE06+SOC single point with band energies, 3 runs (20 atoms, 18 k-points, light settings): from 54 s (bands at 12 k-points) to 2.1 min (bands at 9 k-points) on 32 vCPUs, summing to 4.1 min.", "r²SCAN+SOC single point with band energies, 10 runs (20 atoms, 36 k-points): from 84 s (bands at 92 k-points) to 4.5 min (bands at 91 k-points) on 16 vCPUs (Intel Xeon), summing to 26 min.", "BoltzTraP2, band interpolation and Boltzmann transport, 3 runs (20 atoms, 24 bands): from 32 s (560 irreducible k-points) to 39 s (1,104 irreducible k-points) on 4 vCPUs (AMD EPYC), summing to 1.8 min.", "BoltzTraP2, band interpolation and search for valleys (20 atoms, 24 bands, 193 irreducible k-points): 3 s on 4 vCPUs (AMD EPYC).", "Together these used 10 vCPU-hours."]}}